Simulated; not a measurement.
{"formula": "V3SCl7", "space_group": "Cm", "property": "magnetic ground state among collinear orders", "method": {"name": "r²SCAN+U+rVV10 (U = 1 eV on V)", "program": "dft", "known_error": "On oxides and halides with a U in our tests, it told rightly whether a magnet has a net moment or is an antiferromagnet in 158 of 184, missed measured ordered moments by 0.3 μB on average, and gave an order to 10 of 11 that really have none. Its competing phases and elements may have used any of our builds. Put on one zero, their energies agreed within 0.13 meV per atom in nine of ten, but about one magnetic run in fifty ended in another state."}, "notes": ["The moments are spins alone, and a site's is that within a sphere whose radius is about 0.4 of its atom's shortest bond.", "A label such as V1 counts that element's sites, in the structure's order.", "In our tests on five chlorides and bromides, the gap in r²SCAN with a U was up to 1.5 eV too narrow.", "With a U, an order of the d orbitals can distort a crystal far more than it really does."], "caution": "Some of these results are doubtful; see the notes after them.", "values": {"magnetic_order": "antiferromagnetic", "kind_of_order_is_decided_in_this_method": true, "net_moment_μB_per_formula_unit": 0.0, "site_moments_μB": {"V1": [1.7, -1.7], "V2": [1.71, -1.71], "S": [0.06, -0.06]}, "list_of_orders_from_another_structure_or_filling": [{"order": "the ground state's order (spins opposed in 2/3 of the V–V pairs at 3.26 Å, 2/3 at 3.63 Å, all at 5.83 Å and 1/3 at 5.97 Å)", "energy_meV_per_magnetic_atom": -45}, {"order": "spins opposed in 2/3 of the V–V pairs at 3.26 Å, 2/3 at 3.63 Å, none at 5.83 Å and 1/3 at 5.97 Å", "energy_meV_per_magnetic_atom": -45}, {"order": "spins opposed in 2/3 of the V–V pairs at 3.26 Å, 2/3 at 3.63 Å, none at 5.83 Å and 2/3 at 5.97 Å", "energy_meV_per_magnetic_atom": -8.8}, {"order": "spins opposed in none of the V–V pairs at 3.26 Å, 2/3 at 3.63 Å, all at 5.83 Å and 2/3 at 5.97 Å", "energy_meV_per_magnetic_atom": -2.5}, {"order": "parallel spins", "energy_meV_per_magnetic_atom": 0}]}, "structure": {"cell": {"a": 12.144, "b": 6.902, "c": 5.75, "beta": 90.56}, "sites": [["V", "2a", 0, 0, 0], ["V", "4b", 0.2432, 0.2386, 0.9935], ["S", "2a", 0.1629, 0, 0.7597], ["Cl", "2a", 0.3237, 0, 0.2411], ["Cl", "2a", 0.6653, 0, 0.7736], ["Cl", "2a", 0.8286, 0, 0.2412], ["Cl", "4b", 0.0815, 0.242, 0.2354], ["Cl", "4b", 0.4111, 0.2568, 0.775]], "relaxed_in": "r²SCAN+U+rVV10 (U = 1 eV on V)", "starting_structure": "a calculated one from the Alexandria database"}, "ground_state": {"method": "r²SCAN+U+rVV10", "program": "dft", "energy_above_hull_meV_per_atom": 29}, "notes_on_the_results": {"notes": ["By their coarse meshes of k-points, the list's energies can be several meV off.", "The crystal's relaxation began in space group P3m1 with 11 atoms in the primitive cell, and didn't keep that symmetry.", "Spins are parallel out to 3.29 Å, and opposed in all of the V1–V2 pairs at 3.38 Å and in all at 3.59 Å.", "This is the lowest state found from 16 collinear starts. The list's distances and energies, per V, are from rougher runs with fewer k-points, on the structure to which parallel spins first relaxed. With the two compared states relaxed and with the full k-points, this state lies 1.3 meV per V below parallel spins. The list leaves out further states, from −2.2 up.", "Parallel spins gain 71 meV per V by a distortion that changes the crystal's symmetry, to which an opposed order led, and the comparison allows for that.", "The list is from before parallel spins gained 71 meV per V, so its differences hold much of that gain, and aren't couplings of the spins.", "The electrons with a U may settle in several states, and this is the lowest that a search found in this cell. The orbitals with a U have less symmetry than the starting structure, and the atoms were free to follow."]}}